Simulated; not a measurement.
{"formula": "Fr2KInF6", "space_group": "Fm-3m", "property": "band gap", "method": {"name": "HSE06, without phonons or spin–orbit coupling, but for the values that name the coupling", "program": "dft"}, "notes": ["The change that spin–orbit coupling makes to the gap is from HSE06 made self-consistent with it.", "The remaining notes are on the crystal's structure and ground state.", "Nearly all the compounds of Fr from which the hull is built are copies of like elements' compounds, so a missing competing phase is likelier than usual."], "values": {"band_gap_eV": 7.55, "gap_type": "indirect", "valence_top_at": "L", "conduction_bottom_at": "Γ", "least_direct_gap_eV": 7.72, "least_direct_gap_at": "Γ", "band_gap_with_spin_orbit_eV": 7.25, "gap_type_with_spin_orbit": "direct, or nearly so", "least_direct_gap_with_spin_orbit_eV": 7.25}, "structure": {"cell": {"a": 9.341}, "sites": [["Fr", "8c", 0.25, 0.25, 0.25], ["K", "4a", 0, 0, 0], ["In", "4b", 0.5, 0.5, 0.5], ["F", "24e", 0.2766, 0, 0]], "relaxed_in": "r²SCAN", "starting_structure": "a guess, made by putting other elements into another crystal's structure, with its cell estimated from like compounds, by learned potentials and a fit to DFT's volumes"}, "ground_state": {"method": "r²SCAN", "program": "dft", "energy_above_hull_meV_per_atom": 0, "band_gap_eV": 6.34, "band_gap_with_spin_orbit_eV": 6.2, "magnetic_order": "none"}, "notes_on_the_results": {"on_the_method": {"known_error": "In our tests on 19 halides to which it gave over 6 eV, HSE06 was 2 eV narrower than the measured gap on average."}}, "run_times": {"this_property": ["HSE06 single point with band energies, 2 runs (10 atoms): 6 s (3×3×3 k-mesh, bands at 3 k-points) and 9 s (16 k-points, bands at 1 k-point) on 16 vCPUs.", "HSE06+SOC single point with band energies (10 atoms, 16 k-points, bands at 1 k-point): 1.8 min on 32 vCPUs (Intel Xeon).", "Together these used 60 vCPU-minutes."]}}